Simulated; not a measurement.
{"formula": "Li2Cu2ZrS4", "space_group": "C2/m", "property": "orbital make-up of the electronic states", "method": {"name": "r²SCAN, with Löwdin's projections of the states", "program": "our DFT code", "known_error": "In our tests on 61 crystals, our DFT code and VASP agreed within 0.05 eV on a centre and 1 point on a share nine times in ten, but another choice of orbitals often changes a share by 10 to 60% of itself, and typically moves a centre by 0.1 eV, or by 0.3 for an early metal's d and 0.7 for a metal's p."}, "notes": ["Our DFT code projects the states on free atoms' orbitals, made orthogonal by Löwdin's method, and our own script averages over energy, so counts and shares are approximate.", "A shell's centre is the mean energy of the middle 80% of its filled states, over all its element's atoms, and its marks are the means around their 10% and 90% points. Its count includes its share of the bonds, so a formally empty shell has one too.", "Energies are from the valence-band top, and states are counted down to −12 eV, or −17 for Zr 4d and S 3p. A shell may have gaps between its marks, so its centre is a mean and needn't be a level. Weight in a distant band can pull a mark far out, and the centre too.", "The shares of the highest filled and the lowest empty state are means over any states that are degenerate with them. Those within 0.3 eV can differ, since a flatter band nearby can outweigh that state.", "The rest of the states lies in shells that aren't named, such as most elements' outer s, or in no orbital, as between the atoms. Most metals' empty p shells aren't projected on, so their neighbours' counts and shares take in part of that weight.", "The remaining notes are on the crystal's structure and ground state.", "r²SCAN puts Cu's and Ag's filled d levels too high, so such a compound's gap is typically 0.6 to 1.1 eV too narrow, and can close."], "values": {"filled_shells": {"Cu 3d": {"electrons_per_atom": 9.7, "centre_eV": -2.38, "lower_mark_eV": -4.2, "upper_mark_eV": -1.0}, "Zr 4d": {"electrons_per_atom": 2.7, "centre_eV": null, "lower_mark_eV": null, "upper_mark_eV": -1.5}, "S 3p": {"electrons_per_atom": 4.9, "centre_eV": -3.69, "lower_mark_eV": -5.5, "upper_mark_eV": -1.0}}, "shares_within_0.3_eV_of_the_valence_band_top_percent": {"S 3p": 55, "Cu 3d": 40, "Zr 4d": 3, "the rest": 2}, "shares_within_0.3_eV_of_the_conduction_band_bottom_percent": {"Zr 4d": 74, "S 3p": 15, "Cu 3d": 3, "the rest": 8}, "shares_of_the_highest_filled_state_percent": {"S 3p": 59, "Cu 3d": 39, "the rest": 1}, "shares_of_the_lowest_empty_state_percent": {"Zr 4d": 79, "S 3p": 11, "Cu 3d": 2, "the rest": 8}}, "structure": {"cell": {"a": 13.729, "b": 3.664, "c": 7.046, "beta": 119.86}, "sites": [["Li", "4i", 0.1546, 0, 0.5324], ["Cu", "4i", 0.3231, 0, 0.0232], ["Zr", "2a", 0, 0, 0], ["S", "4i", 0.22, 0, 0.2171], ["S", "4i", 0.4907, 0, 0.7345]], "relaxed_in": "r²SCAN", "starting_structure": "a calculated one, made by putting other elements into a structure from the Materials Project or the Crystallography Open Database and relaxing it with the learned potential PET-OMat"}, "ground_state": {"method": "r²SCAN", "program": "our DFT code", "energy_above_hull_meV_per_atom": 21, "magnetic_order": "none"}, "notes_on_the_results": {"notes": ["Part of Zr 4d lies far down, among the s bands, which pull its lower mark down to −10.6 eV, and can pull its centre too, which comes out at −4.15 eV, so neither is given as a value."]}, "run_times": {"this_property": ["Our DFT code, r²SCAN single point with density of states (9 atoms, 320 k-points, 2,304-point k-mesh for the density of states): 26 s on 16 vCPUs (AMD EPYC)."]}}